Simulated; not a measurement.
{"subject": "A step of wet etching: the Hf–O bond of Hf(OH)₃–OHf(OH)₃, attacked in water by H₃PO₄, with 2 further water molecules", "context": "The cluster is a free molecule that stands for one site of HfO₂, with no lattice to hold it. A metal starts with at most four neighbours here, fewer than it has in many solids, and so may react far more easily than its film. Its levels include its uptake of water, which is taken to be fast, so they aren't like for like with a nonmetal's. It can take up only the case's own few waters, which it shares with any second metal, so it may still have too few. The etchant is met in hot phosphoric acid. Clusters and etchants are crossed systematically, so this needn't be a workable etch, and one step's rate isn't a film's etch rate.", "cluster_smiles": "[OH][Hf]([OH])([OH])[O:2][Hf:1]([OH])([OH])[OH]", "etchant_smiles": "[OH:3]P(O)(O)=O", "numbered_atoms": "1 is the centre, 2 leaves it, and 3 or an atom like it attacks. Protons on N, O, S and halogens are free to move, so the names are of the starting forms.", "total_charge": 0, "method": {"search": "A learned potential (OrbMol-v2), with a correction for the solvent that we fitted to DFT, searched at random for the complexes, intermediates and saddles, with protons passing directly or by way of the other molecules. It kept only paths on which the named etchant breaks the named bond, though a water may bind the centre too, and which leave the cluster's other bonds whole. So an attack by another of the molecules, on another bond or on a capping group may be faster. It also left out structures with a further bridge to a metal, which can be much lower. Most of that search ran on a quicker network that we taught to copy the potential, which then refined the lowest. A second search tried more of the waters on each metal, and other ways of sharing them and their protons, at the minima and saddles of the likelier paths, and a third did so again at those that then seemed to decide the barrier. DFT converged those that seemed clearly lower, and ωB97M-V chose among them. B3LYP-D4 binds each of a metal's ligands about 10 kJ/mol more weakly than ωB97M-V. That, and its liking for H₃O⁺, were then allowed for in choosing those forms, the paths and the side wells. All structures are closed shells, so no path by way of radicals, or of the solid's own electrons and holes, was searched.", "structures_and_vibrations": "B3LYP-D4 in PySCF, in a C-PCM continuum of water with SMD's radii (but at least 2 Å for metals), then converged the lowest candidates, followed each saddle downhill to both its ends by relaxations in short steps, and gave the vibrations, by differences of its forces. Its basis is def2-SVP on H to F, and def2-TZVP on heavier atoms without the main groups' f functions, with diffuse functions on N, chalcogens and halogens. Every structure, vibration and energy here is from DFT or beyond. ", "energies": "Final energies are single points by PySCF, in the def2-TZVPD basis with density fitting, in SMD's continuum of water at 25 °C, with SMD18's radii for Br and I and at least 2 Å for each metal. Elements past Kr have def2's scalar-relativistic core potentials, and there is no other relativity, no spin–orbit coupling and no counterpoise correction. The second continuum is C-PCM, with 1.2 times the van der Waals radii (1.32 Å for H, and at least 2.4 Å for metals) and no surface tensions. The values in a vacuum are on the same structures. There most ions with two or more negative charges don't bind their last electrons, which only the basis holds in. CCSD(T) is a composite estimate of its basis limit in a vacuum, with ωB97M-V's solvation energy added: Hartree–Fock in quadruple zeta, MP2's correlation extrapolated from triple and quadruple zeta (both by PySCF), and Psi4's DLPNO-CCSD(T) less its local MP2 in triple zeta, with its normal cut-offs, but for a tight one on pairs and looser ones on triples. The bases are jun-cc-pV(n+d)Z for H, B to F and Al to Cl, cc-pwCVnZ for the d block, and aug-cc-pwCVnZ less its highest diffuse shell for the heavier p block, with core potentials from Cu on. The d block's outer cores and the heavier p block's d shells are correlated, and other cores are frozen. On 14 small reactions of ours, the local approximation was 0.014 eV (0.6% of their mean size) from canonical CCSD(T) on average, and at most 0.04 eV (3%), and bound every complex a little too weakly.", "charges_and_bond_orders": "Charges, Wiberg's bond orders (both in intrinsic atomic orbitals) and frontier levels are ωB97M-V's in SMD. Atoms are numbered by their lines in that point's own structure, and angles are in degrees.", "free_energies": "A free energy adds to each method's energy the zero-point and thermal terms of a rigid rotor and harmonic oscillator, with Grimme's free-rotor entropy for soft modes, at 1 mol/L. Each state is the lowest arrangement that was found for it, with no symmetry number or entropy of conformers, so values are for one bond. Changes of conformer and of hydrogen bonds, the moves of protons away from an intermediate's centre or within the reactants' and products' complexes, and a metal's uptake of water are all taken to be fast.", "barriers_and_rates": "The barrier is the largest rise in free energy along the path, from the separate reactants, their complex, or any intermediate that is reached before that rise's top. B3LYP-D4, with estimated thermal terms, judges which minima off the path are so reached. But where such a minimum seemed deep enough to raise the barrier, and its way in lay within about 30 kJ/mol of that top, ωB97M-V at 25 °C settles it for all methods. Every method's barrier is along the path that is lowest by ωB97M-V, which needn't be its own lowest. Rates are Eyring's, with no tunnelling or recrossing. The continuum is that of pure water at 25 °C at every temperature, which is a rough stand-in for a hot or concentrated bath, and its own entropy is counted in the energy. Bringing molecules together costs a gas's entropy here, so a barrier from the separate reactants probably grows too fast with temperature, by roughly 15 kJ/mol in 100 K, and these rates give no reliable activation energy."}, "known_errors": "These calculations missed their check against measurements, in every method. On 31 measured rates of molecules in water, ωB97M-V's barriers are 13 kJ/mol (17%) off on average, which is over a hundredfold in rate. It orders 49 of 53 clearly different pairs of molecules' rates rightly, but its differences are about as far off as the measured ones are large. Against 19 etch rates of Si, Ge and their compounds, each taken as one site's barrier, it's 27 kJ/mol (30%) off, and orders only 16 of 21 clear pairs rightly, so it doesn't predict selectivities. Its 22 activation energies are 30 kJ/mol (51%) too low on average. No molecule tested an oxidation, fluoride's attack on Si, or any bond of Si or Ge but Si–O, and nothing tested HfO₂, ZrO₂, a low-k film or any III–V compound but AlN. For metals, ωB97M-V's barriers are 15 kJ/mol (29%) too low on average for eight exchanges on dissolved Al and Ga. Against nine etch rates of metals' oxides they are 44 (54%) too low, and order only 8 of 14 clear pairs rightly. In our own tests, three new searches in place of the one, with an earlier and less thorough way of following them up, moved 102 barriers by 4 kJ/mol (6%) on average, 13 of them by over 10, and by at most 26. Converging and vibrating the structures again in a triple-zeta basis on every atom moved 21 smaller cases' barriers by 1.2 kJ/mol (1.4%) on average, and by at most 4. The forces leave out the grid's response. Adding it, on a finer grid, moved 34 structures' free energies by 0.3 kJ/mol on average (0.4% of a typical barrier), and by at most 3.", "separate_reactants": {"about": "The zero of every level is the cluster alone at 1 mol/L, and the etchant together with its waters at 1 mol/L, each in the continuum. Its metal has taken up no more water there, so the other levels include any that it then binds. The etchant's waters are arranged as in a further search, for forms with fewer hydrogen bonds, whose softer vibrations lower the free energy. ", "cluster": {"centre": "Hf6", "centre's_charge": 1.86, "centre's_neighbours": [{"atoms": "Hf6–O5", "group": "O(Hf), which leaves", "length_ang": 1.968, "bond_order": 0.92, "charge": -0.86, "hydrogen_bonds_accepted": 0}, {"atoms": "Hf6–O7", "group": "OH", "length_ang": 1.984, "bond_order": 0.88, "charge": -0.87, "hydrogen_bonds_accepted": 0, "angle_from_the_leaving_atom": 113}, {"atoms": "Hf6–O8", "group": "OH", "length_ang": 2.009, "bond_order": 0.8, "charge": -0.87, "hydrogen_bonds_accepted": 1, "angle_from_the_leaving_atom": 103}, {"atoms": "Hf6–O9", "group": "OH", "length_ang": 1.998, "bond_order": 0.85, "charge": -0.88, "hydrogen_bonds_accepted": 0, "angle_from_the_leaving_atom": 109}], "highest_filled_eV": -10.87, "lowest_empty_eV": 0.514}, "etchant_with_its_waters": {"molecules": "H₃PO₄ + 2 H₂O", "highest_filled_eV": -11.094}}, "mechanism": "binding first: the metal takes a new group, beside its waters or in place of one, and the bond breaks afterwards", "lowest_path_found": [{"point": "the reactants' complex", "molecules": "Hf₂H₁₁O₉⁺ + H₂PO₄⁻", "free_energy_at_25_C_kJ_per_mol": {"ωB97M-V": -73.3, "PBE0-D3(BJ)": -70.1, "r²SCAN-D4": -78.3, "LC-ωPBE-D3(BJ)": -75.8, "ωB97M-V in C-PCM": -82.6}, "energy_without_thermal_terms_by_ωB97M-V_kJ_per_mol": -167.7, "centre": "Hf6", "centre's_charge": 1.81, "centre's_neighbours": [{"atoms": "Hf6–O5", "group": "O(Hf), which leaves", "length_ang": 1.999, "bond_order": 0.83, "charge": -0.86, "hydrogen_bonds_accepted": 0}, {"atoms": "Hf6–O7", "group": "OH", "length_ang": 2.057, "bond_order": 0.71, "charge": -0.83, "hydrogen_bonds_accepted": 1, "angle_from_the_leaving_atom": 88}, {"atoms": "Hf6–O8", "group": "OH", "length_ang": 2.048, "bond_order": 0.71, "charge": -0.85, "hydrogen_bonds_accepted": 1, "angle_from_the_leaving_atom": 117}, {"atoms": "Hf6–O9", "group": "OH", "length_ang": 1.996, "bond_order": 0.87, "charge": -0.86, "hydrogen_bonds_accepted": 0, "angle_from_the_leaving_atom": 125}, {"atoms": "Hf6–O16", "group": "OH₂", "length_ang": 2.278, "bond_order": 0.35, "charge": -0.72, "hydrogen_bonds_accepted": 0, "angle_from_the_leaving_atom": 83}]}, {"point": "saddle 1", "what": "Between the two ends of its descents, Hf6–O13 forms.", "unstable_mode_per_cm": "110i", "that_mode_mostly_changes": ["Hf6–O13"], "free_energy_at_25_C_kJ_per_mol": {"ωB97M-V": -63.6, "PBE0-D3(BJ)": -50.0, "r²SCAN-D4": -65.1, "LC-ωPBE-D3(BJ)": -60.7, "ωB97M-V in C-PCM": -72.9}, "energy_without_thermal_terms_by_ωB97M-V_kJ_per_mol": -163.0, "centre": "Hf6", "centre's_charge": 1.77, "centre's_neighbours": [{"atoms": "Hf6–O5", "group": "O(Hf), which leaves", "length_ang": 1.998, "bond_order": 0.86, "charge": -0.85, "hydrogen_bonds_accepted": 0}, {"atoms": "Hf6–O7", "group": "OH", "length_ang": 1.982, "bond_order": 0.9, "charge": -0.85, "hydrogen_bonds_accepted": 0, "angle_from_the_leaving_atom": 101}, {"atoms": "Hf6–O8", "group": "OH₂", "length_ang": 2.264, "bond_order": 0.36, "charge": -0.72, "hydrogen_bonds_accepted": 0, "angle_from_the_leaving_atom": 151}, {"atoms": "Hf6–O9", "group": "OH", "length_ang": 1.976, "bond_order": 0.93, "charge": -0.83, "hydrogen_bonds_accepted": 0, "angle_from_the_leaving_atom": 103}, {"atoms": "Hf6–O13", "group": "OH(P)", "length_ang": 2.847, "bond_order": 0.12, "charge": -0.86, "hydrogen_bonds_accepted": 0, "angle_from_the_leaving_atom": 82}, {"atoms": "Hf6–O16", "group": "OH₂", "length_ang": 2.266, "bond_order": 0.37, "charge": -0.71, "hydrogen_bonds_accepted": 0, "angle_from_the_leaving_atom": 84}]}, {"point": "intermediate 1", "what": "an intermediate with the bond whole, and a new group other than water on the metal", "molecules": "Hf₂H₁₃PO₁₃", "free_energy_at_25_C_kJ_per_mol": {"ωB97M-V": -77.5, "PBE0-D3(BJ)": -61.1, "r²SCAN-D4": -77.2, "LC-ωPBE-D3(BJ)": -75.1, "ωB97M-V in C-PCM": -83.2}, "energy_without_thermal_terms_by_ωB97M-V_kJ_per_mol": -174.3, "centre": "Hf6", "centre's_charge": 1.73, "centre's_neighbours": [{"atoms": "Hf6–O5", "group": "O(Hf), which leaves", "length_ang": 2.005, "bond_order": 0.84, "charge": -0.84, "hydrogen_bonds_accepted": 0}, {"atoms": "Hf6–O7", "group": "OH", "length_ang": 1.988, "bond_order": 0.91, "charge": -0.84, "hydrogen_bonds_accepted": 0, "angle_from_the_leaving_atom": 100}, {"atoms": "Hf6–O8", "group": "OH₂", "length_ang": 2.248, "bond_order": 0.36, "charge": -0.73, "hydrogen_bonds_accepted": 0, "angle_from_the_leaving_atom": 156}, {"atoms": "Hf6–O9", "group": "OH", "length_ang": 2.002, "bond_order": 0.86, "charge": -0.86, "hydrogen_bonds_accepted": 0, "angle_from_the_leaving_atom": 103}, {"atoms": "Hf6–O13", "group": "OH(P)", "length_ang": 2.417, "bond_order": 0.25, "charge": -0.83, "hydrogen_bonds_accepted": 0, "angle_from_the_leaving_atom": 86}, {"atoms": "Hf6–O16", "group": "OH₂", "length_ang": 2.283, "bond_order": 0.34, "charge": -0.7, "hydrogen_bonds_accepted": 0, "angle_from_the_leaving_atom": 82}]}, {"point": "saddle 2", "what": "Between the two ends of its descents, H28 moves from O13 to O1.", "unstable_mode_per_cm": "572i", "that_mode_mostly_changes": ["O1–H28", "O13–H28"], "free_energy_at_25_C_kJ_per_mol": {"ωB97M-V": -82.2, "PBE0-D3(BJ)": -67.5, "r²SCAN-D4": -85.7, "LC-ωPBE-D3(BJ)": -82.4, "ωB97M-V in C-PCM": -83.7}, "energy_without_thermal_terms_by_ωB97M-V_kJ_per_mol": -171.3, "note": "By ωB97M-V, with the thermal terms, it lies under a neighbouring minimum, and so is no barrier from that side.", "centre": "Hf6", "centre's_charge": 1.73, "centre's_neighbours": [{"atoms": "Hf6–O5", "group": "O(Hf), which leaves", "length_ang": 2.017, "bond_order": 0.82, "charge": -0.83, "hydrogen_bonds_accepted": 0}, {"atoms": "Hf6–O7", "group": "OH", "length_ang": 1.992, "bond_order": 0.9, "charge": -0.84, "hydrogen_bonds_accepted": 0, "angle_from_the_leaving_atom": 100}, {"atoms": "Hf6–O8", "group": "OH₂", "length_ang": 2.247, "bond_order": 0.36, "charge": -0.73, "hydrogen_bonds_accepted": 0, "angle_from_the_leaving_atom": 157}, {"atoms": "Hf6–O9", "group": "OH", "length_ang": 2.005, "bond_order": 0.85, "charge": -0.87, "hydrogen_bonds_accepted": 0, "angle_from_the_leaving_atom": 103}, {"atoms": "Hf6–O13", "group": "OH(P)", "length_ang": 2.338, "bond_order": 0.31, "charge": -0.88, "hydrogen_bonds_accepted": 0, "angle_from_the_leaving_atom": 88}, {"atoms": "Hf6–O16", "group": "OH₂", "length_ang": 2.297, "bond_order": 0.33, "charge": -0.7, "hydrogen_bonds_accepted": 0, "angle_from_the_leaving_atom": 82}], "other_changing_bonds": [{"atoms": "O1–H28", "length_ang": 1.296, "bond_order": 0.34}, {"atoms": "O13–H28", "length_ang": 1.145, "bond_order": 0.48}]}, {"point": "intermediate 2", "what": "an intermediate with the bond whole, and a new group other than water on the metal", "molecules": "Hf₂H₁₃PO₁₃", "free_energy_at_25_C_kJ_per_mol": {"ωB97M-V": -127.1, "PBE0-D3(BJ)": -109.5, "r²SCAN-D4": -124.0, "LC-ωPBE-D3(BJ)": -124.5, "ωB97M-V in C-PCM": -152.1}, "energy_without_thermal_terms_by_ωB97M-V_kJ_per_mol": -220.6, "centre": "Hf6", "centre's_charge": 1.7, "centre's_neighbours": [{"atoms": "Hf6–O5", "group": "O(Hf), which leaves", "length_ang": 1.991, "bond_order": 0.87, "charge": -0.84, "hydrogen_bonds_accepted": 0}, {"atoms": "Hf6–O7", "group": "OH", "length_ang": 2.044, "bond_order": 0.74, "charge": -0.83, "hydrogen_bonds_accepted": 1, "angle_from_the_leaving_atom": 90}, {"atoms": "Hf6–O8", "group": "OH₂", "length_ang": 2.313, "bond_order": 0.31, "charge": -0.69, "hydrogen_bonds_accepted": 0, "angle_from_the_leaving_atom": 172}, {"atoms": "Hf6–O9", "group": "OH", "length_ang": 2.009, "bond_order": 0.84, "charge": -0.87, "hydrogen_bonds_accepted": 0, "angle_from_the_leaving_atom": 102}, {"atoms": "Hf6–O13", "group": "O(P)", "length_ang": 2.121, "bond_order": 0.53, "charge": -0.97, "hydrogen_bonds_accepted": 0, "angle_from_the_leaving_atom": 94}, {"atoms": "Hf6–O16", "group": "OH₂", "length_ang": 2.319, "bond_order": 0.31, "charge": -0.7, "hydrogen_bonds_accepted": 0, "angle_from_the_leaving_atom": 90}]}, {"point": "saddle 3", "what": "Between the two ends of its descents, H26 moves from O12 to O5.", "unstable_mode_per_cm": "948i", "that_mode_mostly_changes": ["O5–H26", "O12–H26"], "free_energy_at_25_C_kJ_per_mol": {"ωB97M-V": -111.6, "PBE0-D3(BJ)": -96.4, "r²SCAN-D4": -111.9, "LC-ωPBE-D3(BJ)": -112.9, "ωB97M-V in C-PCM": -120.4}, "energy_without_thermal_terms_by_ωB97M-V_kJ_per_mol": -194.3, "centre": "Hf6", "centre's_charge": 1.72, "centre's_neighbours": [{"atoms": "Hf6–O5", "group": "OH(Hf), which leaves", "length_ang": 2.143, "bond_order": 0.52, "charge": -0.83, "hydrogen_bonds_accepted": 0}, {"atoms": "Hf6–O1", "group": "OH", "length_ang": 2.0, "bond_order": 0.88, "charge": -0.85, "hydrogen_bonds_accepted": 0, "angle_from_the_leaving_atom": 166}, {"atoms": "Hf6–O4", "group": "OH₂", "length_ang": 2.33, "bond_order": 0.3, "charge": -0.71, "hydrogen_bonds_accepted": 0, "angle_from_the_leaving_atom": 84}, {"atoms": "Hf6–O8", "group": "OH", "length_ang": 2.002, "bond_order": 0.86, "charge": -0.86, "hydrogen_bonds_accepted": 0, "angle_from_the_leaving_atom": 97}, {"atoms": "Hf6–O9", "group": "OH₂", "length_ang": 2.237, "bond_order": 0.38, "charge": -0.71, "hydrogen_bonds_accepted": 0, "angle_from_the_leaving_atom": 81}, {"atoms": "Hf6–O13", "group": "O(P)", "length_ang": 2.083, "bond_order": 0.62, "charge": -0.96, "hydrogen_bonds_accepted": 0, "angle_from_the_leaving_atom": 84}], "other_changing_bonds": [{"atoms": "O5–H26", "length_ang": 1.207, "bond_order": 0.4}, {"atoms": "O12–H26", "length_ang": 1.224, "bond_order": 0.41}]}, {"point": "intermediate 3", "what": "an intermediate with the bond whole, and a new group other than water on the metal", "molecules": "Hf₂H₁₃PO₁₃", "free_energy_at_25_C_kJ_per_mol": {"ωB97M-V": -127.8, "PBE0-D3(BJ)": -110.9, "r²SCAN-D4": -123.2, "LC-ωPBE-D3(BJ)": -128.8, "ωB97M-V in C-PCM": -140.7}, "energy_without_thermal_terms_by_ωB97M-V_kJ_per_mol": -219.0, "centre": "Hf6", "centre's_charge": 1.74, "centre's_neighbours": [{"atoms": "Hf6–O5", "group": "OH(Hf), which leaves", "length_ang": 2.217, "bond_order": 0.41, "charge": -0.8, "hydrogen_bonds_accepted": 0}, {"atoms": "Hf6–O7", "group": "OH₂", "length_ang": 2.224, "bond_order": 0.4, "charge": -0.71, "hydrogen_bonds_accepted": 0, "angle_from_the_leaving_atom": 79}, {"atoms": "Hf6–O8", "group": "OH", "length_ang": 1.999, "bond_order": 0.88, "charge": -0.85, "hydrogen_bonds_accepted": 0, "angle_from_the_leaving_atom": 168}, {"atoms": "Hf6–O9", "group": "OH", "length_ang": 1.994, "bond_order": 0.89, "charge": -0.85, "hydrogen_bonds_accepted": 0, "angle_from_the_leaving_atom": 92}, {"atoms": "Hf6–O12", "group": "O(P)", "length_ang": 2.062, "bond_order": 0.66, "charge": -0.95, "hydrogen_bonds_accepted": 0, "angle_from_the_leaving_atom": 86}, {"atoms": "Hf6–O16", "group": "OH₂", "length_ang": 2.294, "bond_order": 0.34, "charge": -0.74, "hydrogen_bonds_accepted": 0, "angle_from_the_leaving_atom": 86}]}, {"point": "saddle 4", "what": "Between the two ends of its descents, Hf6–O14 forms.", "unstable_mode_per_cm": "87i", "that_mode_mostly_changes": ["Hf6–O14"], "free_energy_at_25_C_kJ_per_mol": {"ωB97M-V": -131.5, "PBE0-D3(BJ)": -113.1, "r²SCAN-D4": -127.0, "LC-ωPBE-D3(BJ)": -133.1, "ωB97M-V in C-PCM": -158.9}, "energy_without_thermal_terms_by_ωB97M-V_kJ_per_mol": -217.5, "note": "By ωB97M-V, with the thermal terms, it lies under a neighbouring minimum, and so is no barrier from that side.", "centre": "Hf6", "centre's_charge": 1.8, "centre's_neighbours": [{"atoms": "Hf6–O5", "group": "OH(Hf), which leaves", "length_ang": 2.14, "bond_order": 0.51, "charge": -0.81, "hydrogen_bonds_accepted": 0}, {"atoms": "Hf6–O7", "group": "OH₂", "length_ang": 2.199, "bond_order": 0.43, "charge": -0.71, "hydrogen_bonds_accepted": 0, "angle_from_the_leaving_atom": 78}, {"atoms": "Hf6–O8", "group": "OH", "length_ang": 1.965, "bond_order": 0.96, "charge": -0.82, "hydrogen_bonds_accepted": 0, "angle_from_the_leaving_atom": 104}, {"atoms": "Hf6–O9", "group": "OH", "length_ang": 1.98, "bond_order": 0.91, "charge": -0.84, "hydrogen_bonds_accepted": 0, "angle_from_the_leaving_atom": 149}, {"atoms": "Hf6–O13", "group": "O(P)", "length_ang": 2.083, "bond_order": 0.62, "charge": -0.96, "hydrogen_bonds_accepted": 0, "angle_from_the_leaving_atom": 85}, {"atoms": "Hf6–O14", "group": "O(P)", "length_ang": 3.064, "bond_order": 0.07, "charge": -1.06, "hydrogen_bonds_accepted": 1, "angle_from_the_leaving_atom": 78}]}, {"point": "intermediate 4", "what": "an intermediate with the bond whole, and a new group other than water on the metal", "molecules": "Hf₂H₁₃PO₁₃", "free_energy_at_25_C_kJ_per_mol": {"ωB97M-V": -154.3, "PBE0-D3(BJ)": -128.4, "r²SCAN-D4": -143.6, "LC-ωPBE-D3(BJ)": -153.4, "ωB97M-V in C-PCM": -178.6}, "energy_without_thermal_terms_by_ωB97M-V_kJ_per_mol": -242.8, "centre": "Hf6", "centre's_charge": 1.75, "centre's_neighbours": [{"atoms": "Hf6–O5", "group": "OH(Hf), which leaves", "length_ang": 2.093, "bond_order": 0.59, "charge": -0.78, "hydrogen_bonds_accepted": 0}, {"atoms": "Hf6–O7", "group": "OH", "length_ang": 2.048, "bond_order": 0.71, "charge": -0.84, "hydrogen_bonds_accepted": 1, "angle_from_the_leaving_atom": 88}, {"atoms": "Hf6–O8", "group": "OH₂", "length_ang": 2.272, "bond_order": 0.35, "charge": -0.68, "hydrogen_bonds_accepted": 0, "angle_from_the_leaving_atom": 173}, {"atoms": "Hf6–O9", "group": "OH", "length_ang": 1.978, "bond_order": 0.93, "charge": -0.82, "hydrogen_bonds_accepted": 0, "angle_from_the_leaving_atom": 99}, {"atoms": "Hf6–O13", "group": "O(P)", "length_ang": 2.174, "bond_order": 0.5, "charge": -1.01, "hydrogen_bonds_accepted": 0, "angle_from_the_leaving_atom": 89}, {"atoms": "Hf6–O14", "group": "O(P)", "length_ang": 2.216, "bond_order": 0.42, "charge": -0.98, "hydrogen_bonds_accepted": 1, "angle_from_the_leaving_atom": 93}]}, {"point": "saddle 5", "what": "Between the two ends of its descents, Hf6–O5 breaks.", "unstable_mode_per_cm": "94i", "that_mode_mostly_changes": ["O5–Hf6"], "free_energy_at_25_C_kJ_per_mol": {"ωB97M-V": -102.3, "PBE0-D3(BJ)": -84.2, "r²SCAN-D4": -97.2, "LC-ωPBE-D3(BJ)": -102.9, "ωB97M-V in C-PCM": -124.4}, "energy_without_thermal_terms_by_ωB97M-V_kJ_per_mol": -187.5, "centre": "Hf6", "centre's_charge": 1.79, "centre's_neighbours": [{"atoms": "Hf6–O5", "group": "OH(Hf), which leaves", "length_ang": 3.235, "bond_order": 0.06, "charge": -0.8, "hydrogen_bonds_accepted": 1}, {"atoms": "Hf6–O7", "group": "OH", "length_ang": 2.054, "bond_order": 0.69, "charge": -0.83, "hydrogen_bonds_accepted": 1, "angle_from_the_leaving_atom": 88}, {"atoms": "Hf6–O8", "group": "OH", "length_ang": 1.981, "bond_order": 0.92, "charge": -0.84, "hydrogen_bonds_accepted": 0, "angle_from_the_leaving_atom": 172}, {"atoms": "Hf6–O9", "group": "OH", "length_ang": 1.99, "bond_order": 0.88, "charge": -0.85, "hydrogen_bonds_accepted": 0, "angle_from_the_leaving_atom": 73}, {"atoms": "Hf6–O13", "group": "O(P)", "length_ang": 2.155, "bond_order": 0.52, "charge": -1.0, "hydrogen_bonds_accepted": 0, "angle_from_the_leaving_atom": 73}, {"atoms": "Hf6–O14", "group": "O(P)", "length_ang": 2.211, "bond_order": 0.43, "charge": -0.98, "hydrogen_bonds_accepted": 1, "angle_from_the_leaving_atom": 68}]}, {"point": "the products' complex", "molecules": "HfH₄PO₇⁻ + HfH₉O₆⁺", "free_energy_at_25_C_kJ_per_mol": {"ωB97M-V": -106.4, "PBE0-D3(BJ)": -91.9, "r²SCAN-D4": -103.2, "LC-ωPBE-D3(BJ)": -107.3, "ωB97M-V in C-PCM": -122.5}, "energy_without_thermal_terms_by_ωB97M-V_kJ_per_mol": -189.5, "centre": "Hf6", "centre's_charge": 1.83, "centre's_neighbours": [{"atoms": "Hf6–O5", "group": "OH(Hf), which leaves", "length_ang": 3.592, "bond_order": 0, "charge": -0.82, "hydrogen_bonds_accepted": 1}, {"atoms": "Hf6–O7", "group": "OH", "length_ang": 1.982, "bond_order": 0.91, "charge": -0.84, "hydrogen_bonds_accepted": 0}, {"atoms": "Hf6–O8", "group": "OH", "length_ang": 2.044, "bond_order": 0.72, "charge": -0.84, "hydrogen_bonds_accepted": 1}, {"atoms": "Hf6–O9", "group": "OH", "length_ang": 1.999, "bond_order": 0.83, "charge": -0.85, "hydrogen_bonds_accepted": 1}, {"atoms": "Hf6–O13", "group": "O(P)", "length_ang": 2.193, "bond_order": 0.46, "charge": -0.97, "hydrogen_bonds_accepted": 1}, {"atoms": "Hf6–O14", "group": "O(P)", "length_ang": 2.162, "bond_order": 0.51, "charge": -1.0, "hydrogen_bonds_accepted": 0}], "imaginary_modes_counted_as_real_per_cm": ["25i"]}], "barrier": {"at_25_C_kJ_per_mol": {"ωB97M-V": 52.0, "PBE0-D3(BJ)": 44.2, "r²SCAN-D4": 46.5, "LC-ωPBE-D3(BJ)": 50.5, "ωB97M-V in C-PCM": 56.0}, "range_over_the_methods_kJ_per_mol": 11.8, "that_range_as_percent_of_ωB97M-V's_barrier": 23, "by_ωB97M-V_it_runs": "from intermediate 4 to saddle 5", "its_parts_by_ωB97M-V_kJ_per_mol": {"energy_in_a_vacuum": 109.2, "the_continuum": -53.8, "zero_point_energy": -2.8, "thermal_enthalpy": -1.0, "minus_T_times_entropy": 0.4}, "the_same_rise_by_the_structures'_B3LYP-D4_kJ_per_mol": 46.8}, "rates": [{"celsius": 25, "barrier_by_ωB97M-V_kJ_per_mol": 52.0, "log10_of_the_rate_per_second_with_1_mol_per_L_of_etchant": {"ωB97M-V": 3.7, "PBE0-D3(BJ)": 5.0, "r²SCAN-D4": 4.7, "LC-ωPBE-D3(BJ)": 3.9, "ωB97M-V in C-PCM": 3.0}}, {"celsius": 80, "barrier_by_ωB97M-V_kJ_per_mol": 52.2, "log10_of_the_rate_per_second_with_1_mol_per_L_of_etchant": {"ωB97M-V": 5.1, "PBE0-D3(BJ)": 6.3, "r²SCAN-D4": 6.0, "LC-ωPBE-D3(BJ)": 5.4, "ωB97M-V in C-PCM": 4.6}}, {"celsius": 160, "barrier_by_ωB97M-V_kJ_per_mol": 52.6, "log10_of_the_rate_per_second_with_1_mol_per_L_of_etchant": {"ωB97M-V": 6.6, "PBE0-D3(BJ)": 7.6, "r²SCAN-D4": 7.3, "LC-ωPBE-D3(BJ)": 6.8, "ωB97M-V in C-PCM": 6.3}}], "another_path": {"mechanism": "binding first: the metal takes a new group, beside its waters or in place of one, and the bond breaks afterwards", "points": ["the reactants' complex", {"point": "saddle 6", "what": "Between the two ends of its descents, Hf6–O13 forms.", "unstable_mode_per_cm": "63i", "that_mode_mostly_changes": ["Hf6–O13"], "free_energy_at_25_C_kJ_per_mol": {"ωB97M-V": -53.9, "PBE0-D3(BJ)": -48.8, "r²SCAN-D4": -62.1, "LC-ωPBE-D3(BJ)": -56.4, "ωB97M-V in C-PCM": -63.5}, "energy_without_thermal_terms_by_ωB97M-V_kJ_per_mol": -146.2, "centre": "Hf6", "centre's_charge": 1.81, "centre's_neighbours": [{"atoms": "Hf6–O5", "group": "O(Hf), which leaves", "length_ang": 2.019, "bond_order": 0.79, "charge": -0.85, "hydrogen_bonds_accepted": 0}, {"atoms": "Hf6–O7", "group": "OH", "length_ang": 1.974, "bond_order": 0.95, "charge": -0.83, "hydrogen_bonds_accepted": 0, "angle_from_the_leaving_atom": 117}, {"atoms": "Hf6–O8", "group": "OH₂", "length_ang": 2.183, "bond_order": 0.46, "charge": -0.72, "hydrogen_bonds_accepted": 0, "angle_from_the_leaving_atom": 88}, {"atoms": "Hf6–O9", "group": "OH", "length_ang": 2.006, "bond_order": 0.83, "charge": -0.89, "hydrogen_bonds_accepted": 0, "angle_from_the_leaving_atom": 136}, {"atoms": "Hf6–O13", "group": "O(P)", "length_ang": 3.129, "bond_order": 0.07, "charge": -1.03, "hydrogen_bonds_accepted": 1, "angle_from_the_leaving_atom": 74}, {"atoms": "Hf6–O16", "group": "OH₂", "length_ang": 2.248, "bond_order": 0.39, "charge": -0.7, "hydrogen_bonds_accepted": 0, "angle_from_the_leaving_atom": 83}]}, "intermediate 2", "saddle 3", "intermediate 3", "saddle 4", "intermediate 4", "saddle 5", "the products' complex"], "barrier_at_25_C_kJ_per_mol": {"ωB97M-V": 52.0, "PBE0-D3(BJ)": 44.2, "r²SCAN-D4": 46.5, "LC-ωPBE-D3(BJ)": 50.5, "ωB97M-V in C-PCM": 56.0}}, "net_reaction": {"about": "That bond's reaction with the neutral reagent, between separate molecules in the continuum with no explicit water, each at 1 mol/L but for water, which is pure. Against eight measured equilibria, ωB97M-V's net reactions are 28 kJ/mol (109%) too favourable for the four in which HF replaces a borate's OH, and 6 (47%) off on average for the rest.", "smiles": "O=P(O)(O)O + [OH][Hf]([OH])([OH])[O][Hf]([OH])([OH])[OH] >> O=P(O)(O)[O][Hf]([OH])([OH])[OH] + [OH][Hf]([OH])([OH])[OH]", "free_energy_at_25_C_kJ_per_mol": {"ωB97M-V": -20.6, "PBE0-D3(BJ)": -20.7, "r²SCAN-D4": -17.9, "LC-ωPBE-D3(BJ)": -24.4, "CCSD(T)": -14.8, "ωB97M-V in C-PCM": -9.7}, "energy_without_thermal_terms_by_ωB97M-V_kJ_per_mol": -15.7}, "other_saddles_or_held_points": {"about": "These are the structures' own B3LYP-D4 energies, with no thermal terms, above the reactants' complex. None is on the paths above.", "list": [{"between": ["intermediate 3", "an intermediate with the bond whole, and a new group other than water on the metal"], "is_a_saddle": true, "energy_kJ_per_mol": 10.8, "changing_bonds_ang": ["O–H 1.15", "O–H 1.29"]}, {"between": ["the products' complex", "an intermediate with the bond whole, and a new group other than water on the metal"], "is_a_saddle": false, "energy_kJ_per_mol": 30.0, "changing_bonds_ang": ["O–Hf 4.19"]}, {"between": ["the reactants' complex", "intermediate 3"], "is_a_saddle": true, "energy_kJ_per_mol": 32.1, "changing_bonds_ang": ["Hf–O 3.17"]}, {"between": ["intermediate 3", "an intermediate with the bond whole, and a new group other than water on the metal"], "is_a_saddle": true, "energy_kJ_per_mol": 50.7, "changing_bonds_ang": ["O–H 3.75"]}, {"between": ["the reactants' complex", "an intermediate with the bond whole, and a new group other than water on the metal"], "is_a_saddle": true, "energy_kJ_per_mol": 51.8, "changing_bonds_ang": ["Hf–O 3.41"]}]}, "starts_in_the_search": 9914, "series": ["M(OH)₃–OM(OH)₃, in which what changes is the element M", "Hf(OH)₃ bound to a metal through O, in which what changes is the group that leaves", "Hf(OH)₃–OHf(OH)₃ with each etchant"], "structures_ang": {"the separate cluster": ["O -1.800 1.002 2.934", "Hf -0.548 -0.175 1.911", "O -1.511 -1.560 0.855", "O 0.728 -0.978 3.224", "O 0.408 0.819 0.498", "Hf 0.603 0.547 -1.441", "O 2.437 0.015 -1.981", "O -0.698 -0.933 -1.832", "O 0.066 2.229 -2.377", "H -2.575 1.449 2.565", "H -1.360 -1.530 -0.115", "H 1.362 -1.684 3.034", "H 3.184 -0.222 -1.414", "H -0.691 -1.492 -2.621", "H 0.396 2.512 -3.241"], "the reactants' complex": ["O 0.868 0.289 2.318", "Hf 0.936 1.728 0.883", "O -1.198 2.050 1.299", "O 2.932 0.994 0.265", "O 0.411 1.183 -0.930", "Hf 0.454 -0.462 -2.065", "O 2.483 -0.559 -1.740", "O 0.066 -2.247 -1.140", "O 0.364 -0.466 -4.060", "O -1.864 -2.525 0.584", "P -2.402 -1.313 1.463", "O -2.432 -0.058 0.586", "O -1.344 -1.086 2.634", "O -3.689 -1.735 2.087", "O 1.531 3.558 1.380", "O -1.810 -0.253 -1.937", "H 1.635 -0.254 2.552", "H -1.475 2.349 2.180", "H 2.897 0.322 -0.507", "H 3.105 -1.208 -2.099", "H 0.797 -2.830 -0.888", "H -1.767 1.227 1.052", "H 0.332 0.278 -4.676", "H 3.610 0.711 0.899", "H -1.099 -2.353 -0.061", "H -2.124 -0.187 -0.977", "H 1.638 4.352 0.837", "H -0.500 -0.570 2.431", "H -2.354 -0.933 -2.365"], "saddle 1": ["O 0.071 0.355 2.397", "Hf -0.093 1.909 1.083", "O -1.926 1.251 0.366", "O 1.805 2.598 2.205", "O 0.901 1.312 -0.505", "Hf 1.043 -0.290 -1.692", "O 2.695 -1.124 -0.983", "O 0.339 -2.337 -2.355", "O 1.617 0.485 -3.416", "O -1.778 -2.578 -0.877", "P -1.496 -2.315 0.595", "O -2.505 -1.218 1.163", "O -0.062 -1.566 0.601", "O -1.518 -3.490 1.512", "O -0.480 3.874 1.100", "O -1.207 -0.081 -1.859", "H 0.610 0.320 3.199", "H -2.703 1.828 0.336", "H 2.244 3.415 1.915", "H 2.872 -1.774 -0.290", "H 0.998 -3.046 -2.285", "H -2.341 -0.278 0.841", "H 2.398 0.259 -3.941", "H 2.510 1.953 2.380", "H -0.476 -2.632 -1.833", "H -1.555 0.518 -1.137", "H -0.361 4.540 1.790", "H 0.070 -0.947 1.386", "H -1.672 -0.939 -1.696"], "intermediate 1": ["O 0.114 0.272 2.335", "Hf -0.026 1.925 1.128", "O -1.878 1.309 0.408", "O 1.825 2.526 2.366", "O 0.970 1.304 -0.438", "Hf 1.001 -0.387 -1.515", "O 1.742 0.308 -3.224", "O 0.139 -2.236 -2.459", "O 2.637 -1.321 -0.838", "O -1.732 -2.834 -0.830", "P -1.443 -2.297 0.551", "O -2.513 -1.196 0.975", "O -0.061 -1.433 0.388", "O -1.307 -3.281 1.663", "O -0.335 3.904 1.134", "O -1.171 0.192 -1.913", "H 0.674 0.151 3.114", "H -2.657 1.884 0.429", "H 2.295 3.344 2.138", "H 2.168 -0.205 -3.924", "H 0.763 -2.968 -2.594", "H -2.302 -0.241 0.731", "H 2.678 -1.865 -0.039", "H 2.504 1.858 2.558", "H -0.631 -2.594 -1.892", "H -1.561 0.665 -1.121", "H -0.210 4.593 1.800", "H 0.123 -0.879 1.226", "H -1.807 -0.499 -2.157"], "saddle 2": ["O 0.230 0.152 2.176", "Hf 0.051 1.958 1.083", "O -1.821 1.343 0.468", "O 1.582 2.568 2.657", "O 1.025 1.295 -0.465", "Hf 0.992 -0.432 -1.508", "O 1.685 0.225 -3.256", "O 0.089 -2.243 -2.484", "O 2.658 -1.359 -0.888", "O -1.726 -2.863 -0.822", "P -1.374 -2.296 0.538", "O -2.465 -1.210 0.983", "O -0.032 -1.422 0.345", "O -1.216 -3.277 1.655", "O -0.149 3.931 0.883", "O -1.179 0.210 -1.896", "H 0.897 -0.049 2.847", "H -2.600 1.918 0.516", "H 2.035 3.425 2.593", "H 1.920 -0.280 -4.047", "H 0.698 -2.978 -2.659", "H -2.251 -0.255 0.765", "H 2.712 -1.871 -0.069", "H 2.214 1.936 3.037", "H -0.670 -2.605 -1.895", "H -1.554 0.682 -1.100", "H -0.078 4.728 1.422", "H 0.157 -0.762 1.261", "H -1.828 -0.469 -2.139"], "intermediate 2": ["O 0.721 2.193 -1.800", "Hf -1.176 1.599 -1.224", "O -2.701 2.502 -2.139", "O -0.903 0.051 -2.911", "O -1.471 -0.052 -0.187", "Hf -0.328 -1.589 0.358", "O -0.034 -2.067 -1.608", "O 1.229 -3.159 1.034", "O -1.700 -2.958 0.887", "O 0.843 1.540 2.030", "P 2.029 0.840 1.215", "O 3.173 0.590 2.130", "O 1.425 -0.411 0.554", "O 2.446 1.840 0.068", "O -0.923 2.685 0.512", "O -0.481 -0.896 2.565", "H 1.090 1.884 -2.641", "H -3.636 2.257 -2.172", "H 1.762 1.974 -0.690", "H 0.521 -2.780 -1.952", "H 2.077 -2.879 1.418", "H -1.852 -3.415 1.724", "H -0.520 -0.810 -2.549", "H -0.391 0.285 -3.701", "H -0.769 3.642 0.488", "H 0.139 2.008 1.448", "H 0.958 -3.964 1.505", "H -1.360 -0.941 2.973", "H -0.169 0.030 2.667"], "saddle 3": ["O -1.272 -0.487 3.565", "Hf -0.277 0.141 -1.847", "O -0.820 1.723 -3.437", "O -0.559 1.332 1.448", "O 0.114 -1.048 -0.263", "Hf -0.478 -0.971 1.795", "O -2.283 0.036 -1.574", "O -0.469 -2.947 2.113", "O -2.503 -0.904 0.846", "O 2.856 0.990 0.696", "P 2.796 -0.525 1.219", "O 2.492 -1.420 -0.014", "O 1.545 -0.619 2.148", "O 4.079 -0.821 1.914", "O 0.750 1.643 -0.872", "O 0.619 -0.839 -3.322", "H -1.667 0.294 3.974", "H -1.443 2.430 -3.197", "H -0.041 1.637 0.654", "H -2.544 -0.548 -0.100", "H -0.004 -3.594 1.564", "H -3.224 -0.493 1.348", "H 2.097 1.246 0.096", "H -0.106 2.148 -3.942", "H -2.947 -0.162 -2.250", "H 1.291 -1.310 -0.222", "H 0.825 2.520 -1.279", "H 1.451 -1.330 -3.258", "H -0.277 1.879 2.197"], "intermediate 3": ["O -0.136 -1.664 -2.068", "Hf -1.215 0.269 -1.885", "O 0.385 1.427 -2.194", "O -2.146 -0.163 -3.573", "O -1.207 -0.387 0.112", "Hf -0.160 0.488 1.860", "O -1.357 2.231 1.171", "O 0.739 1.628 3.233", "O -1.503 -0.278 3.118", "O 1.320 -2.680 -0.229", "P 2.075 -1.817 0.761", "O 1.085 -1.153 1.774", "O 2.997 -0.773 0.179", "O 3.017 -2.775 1.659", "O -2.398 1.780 -1.156", "O 1.361 1.307 0.349", "H 0.131 -2.029 -2.924", "H 1.054 1.243 -2.870", "H -2.647 -0.933 -3.875", "H -0.975 3.118 1.261", "H 1.431 2.297 3.139", "H -2.138 -0.995 2.992", "H 0.463 -2.065 -1.335", "H -1.363 -1.333 0.257", "H -2.708 2.508 -1.713", "H 2.552 -3.547 2.023", "H -1.815 2.179 0.263", "H 2.101 0.637 0.248", "H 1.057 1.478 -0.579"], "saddle 4": ["O -0.814 -0.592 -1.648", "Hf -2.206 0.094 0.023", "O -2.150 -1.881 0.619", "O -1.564 2.076 -0.815", "O -0.316 0.322 1.115", "Hf 1.618 -0.589 1.227", "O 0.305 -2.349 1.096", "O 2.079 -0.503 3.135", "O 3.006 -1.719 0.380", "O 3.265 2.325 -1.553", "P 1.934 1.681 -0.914", "O 0.917 2.794 -0.928", "O 2.322 1.247 0.541", "O 1.555 0.417 -1.666", "O -3.733 0.050 -1.258", "O -3.227 0.892 1.552", "H -0.701 -1.552 -1.718", "H 0.633 -3.151 0.662", "H 0.118 -0.190 -1.671", "H -0.703 -2.255 0.902", "H -0.294 1.186 1.560", "H -2.605 -2.567 0.110", "H -0.586 2.360 -0.862", "H -1.985 2.364 -1.640", "H 4.014 1.707 -1.600", "H -3.834 -0.016 -2.216", "H 2.809 -0.968 3.570", "H 3.087 -2.166 -0.473", "H -2.942 0.984 2.471"], "intermediate 4": ["O -0.291 1.288 1.651", "Hf -2.166 0.478 0.631", "O -3.776 -0.487 -0.059", "O -1.513 -1.213 1.982", "O -0.852 -0.664 -0.753", "Hf 1.187 -1.132 -0.688", "O 0.890 -1.851 1.206", "O 3.419 -1.463 -0.422", "O 1.199 -2.694 -1.900", "O 0.587 2.591 -1.479", "P 1.807 1.587 -1.354", "O 3.061 2.339 -1.632", "O 1.549 0.335 -2.251", "O 1.728 0.885 0.053", "O -1.840 1.970 -0.743", "O -3.197 1.458 2.030", "H -0.073 0.955 2.535", "H -3.816 -1.144 -0.767", "H 0.544 1.210 1.099", "H 1.543 -1.807 1.919", "H -1.219 -0.648 -1.651", "H 1.562 -2.946 -2.759", "H -0.573 -1.533 1.757", "H -2.086 -1.997 1.985", "H -0.339 2.277 -1.193", "H -2.288 2.819 -0.611", "H 3.999 -0.713 -0.211", "H -2.940 2.112 2.693", "H 3.893 -2.013 -1.067"], "saddle 5": ["O -0.062 1.401 1.159", "Hf -1.876 0.393 0.231", "O -3.305 -0.896 -0.305", "O -1.066 -1.318 1.428", "O -0.594 0.171 -1.341", "Hf 2.209 -1.268 -0.606", "O 1.481 -1.573 1.291", "O 3.998 -2.094 -0.400", "O 1.092 -2.600 -1.574", "O 1.054 2.089 -1.960", "P 2.431 1.439 -1.501", "O 3.521 2.433 -1.672", "O 2.591 0.074 -2.248", "O 2.212 0.872 -0.049", "O -2.738 2.102 -0.253", "O -2.682 0.826 2.341", "H 0.050 1.398 2.122", "H -4.145 -0.662 -0.723", "H 0.838 1.224 0.749", "H 1.824 -1.038 2.022", "H -0.843 -0.355 -2.114", "H 0.198 -2.453 -1.913", "H -0.051 -1.462 1.393", "H -1.494 -2.183 1.336", "H 0.306 1.426 -1.793", "H -3.333 2.781 0.087", "H 4.625 -2.202 -1.129", "H -2.761 0.099 2.981", "H -3.479 1.374 2.438"], "the products' complex": ["O -1.672 0.672 0.231", "Hf 0.081 2.050 0.540", "O -1.293 2.669 2.293", "O 0.542 0.398 2.015", "O 0.992 1.076 -0.990", "Hf 0.697 -2.467 -0.482", "O 1.012 -4.424 -0.470", "O 0.043 -2.098 1.419", "O 2.352 -1.359 -0.318", "O -0.505 0.150 -2.909", "P -0.826 -1.380 -2.641", "O -1.861 -1.842 -3.600", "O -1.176 -1.512 -1.107", "O 0.516 -2.180 -2.617", "O -0.725 3.533 -0.500", "O 1.612 3.030 1.356", "H -1.523 -0.188 -0.270", "H -2.186 2.991 2.086", "H -2.268 0.477 0.970", "H 1.050 -5.002 -1.245", "H 1.612 0.341 -0.795", "H 3.186 -1.565 -0.766", "H 1.403 0.423 2.460", "H 0.338 -0.574 1.810", "H 0.095 0.558 -2.191", "H -1.560 3.712 -0.950", "H -0.868 -2.282 1.690", "H -1.392 2.055 3.041", "H 2.325 2.739 1.939"], "saddle 6": ["O 0.967 0.363 1.904", "Hf 0.764 2.009 0.405", "O -1.010 2.248 1.690", "O 2.779 1.658 0.218", "O 0.149 0.871 -1.050", "Hf 0.455 -0.974 -1.808", "O 0.858 -1.104 -3.736", "O -1.704 -1.155 -2.066", "O 0.672 -2.825 -1.065", "O -2.959 -1.037 0.071", "P -2.130 -1.063 1.351", "O -2.308 0.175 2.226", "O -0.653 -1.377 1.090", "O -2.769 -2.318 2.170", "O 0.643 3.873 -0.230", "O 2.585 -0.553 -1.223", "H 1.856 -0.017 1.986", "H -1.636 2.950 1.451", "H 3.384 2.332 -0.125", "H 0.928 -0.394 -4.390", "H -2.269 -1.116 -1.166", "H -1.568 1.386 1.923", "H 0.386 -2.977 -0.149", "H -2.367 -2.442 3.046", "H -2.037 -1.902 -2.589", "H 3.165 -1.270 -0.921", "H 0.714 4.799 0.028", "H 0.321 -0.410 1.632", "H 2.787 0.270 -0.674"]}, "run_times": ["search by a learned potential (OrbMol-v2) plus a model of solvation (29 atoms): 1,025 s on 32 vCPUs (AMD EPYC).", "convergence of saddles, with the descents to their ends, by B3LYP-D4 in C-PCM water, in PySCF, 19 runs (29 atoms): 642 to 2,062 s each on 16 vCPUs (AMD EPYC, Intel Xeon).", "relaxation of the lowest candidates by B3LYP-D4 in C-PCM water, in PySCF, 12 runs (29 atoms): 247 to 1,691 s each on 16 vCPUs (AMD EPYC, Intel Xeon).", "search by a learned potential (OrbMol-v2) plus a model of solvation, 6 runs (14 to 29 atoms): 138 to 3,623 s each on 16 vCPUs (AMD EPYC, Intel Xeon).", "vibrations by B3LYP-D4 in C-PCM water, in PySCF, 16 runs (29 atoms): 1,084 to 2,650 s each on 32 vCPUs (AMD EPYC, Intel Xeon).", "def2-TZVPD single points in PySCF, in four functionals in SMD water, and in ωB97M-V also in C-PCM and a vacuum, 25 runs (29 atoms): 986 to 2,492 s each on 8 vCPUs (AMD EPYC, Intel Xeon).", "relaxation of the lowest candidates by B3LYP-D4 in C-PCM water, in PySCF, 2 runs (14 to 15 atoms): 258 to 427 s each on 8 vCPUs (AMD EPYC, Intel Xeon).", "vibrations by B3LYP-D4 in C-PCM water, in PySCF, 4 runs (14 to 15 atoms): 88 to 311 s each on 16 vCPUs (AMD EPYC).", "relaxation of the lowest candidates by B3LYP-D4 in C-PCM water, in PySCF, 4 runs (8 to 14 atoms): 66 to 189 s each on 4 vCPUs (AMD EPYC).", "def2-TZVPD single points in PySCF, in four functionals in SMD water, and in ωB97M-V also in C-PCM and a vacuum, 6 runs (8 to 15 atoms): 140 to 422 s each on 4 vCPUs (AMD EPYC, Intel Xeon).", "search by a learned potential (OrbMol-v2) plus a model of solvation, 2 runs (8 to 9 atoms): 161 to 290 s each on 4 vCPUs (AMD EPYC).", "vibrations by B3LYP-D4 in C-PCM water, in PySCF, 2 runs (8 to 9 atoms): 79 to 174 s each on 4 vCPUs (AMD EPYC)."]}